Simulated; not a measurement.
{"formula": "Rb3GeF7", "space_group": "P4/mbm", "property": "spin–orbit splittings at the band edges", "method": {"name": "r²SCAN with spin–orbit coupling", "program": "dft", "known_error": "In our tests on 11 semiconductors with no atom heavier than tellurium, r²SCAN's split-off energies were typically 5% under the measured ones (in Carrier and Wei, arXiv:cond-mat/0403409), while its gaps are usually too narrow, and its spin splittings have had only one test against measurement (Sakano et al., arXiv:1205.3005)."}, "notes": ["The bands, and so the gap, were made self-consistent with spin–orbit coupling, with no atom moved.", "The crystal has an inversion, which with time reversal keeps every level twofold, so no band's spins are split.", "The remaining notes are on the crystal's structure and ground state.", "The gap of a halide in r²SCAN is typically 25 to 35% too narrow, by our tests."], "values": {"r²SCAN_gap_without_the_coupling_eV": 5.67, "r²SCAN_gap_with_the_coupling_eV": 5.66, "valence_top_at": "Γ", "conduction_bottom_at": "Γ", "valence_spin_splitting_meV": 0, "valence_spin_splitting_coefficient_α_eV_Å": 0, "conduction_spin_splitting_meV": 0, "conduction_spin_splitting_coefficient_α_eV_Å": 0}, "structure": {"cell": {"a": 8.002, "c": 5.893}, "sites": [["Rb", "2a", 0, 0, 0], ["Rb", "4h", 0.1911, 0.6911, 0.5], ["Ge", "2d", 0, 0.5, 0], ["F", "2b", 0, 0, 0.5], ["F", "4g", 0.159, 0.659, 0], ["F", "8k", 0.3885, 0.8885, 0.2188]], "relaxed_in": "r²SCAN", "starting_structure": "a calculated one from the Materials Project"}, "ground_state": {"method": "r²SCAN", "program": "dft", "energy_above_hull_meV_per_atom": 0, "magnetic_order": "none"}, "notes_on_the_results": {"notes": ["Without the coupling, neither edge is a threefold level that lies clear of the other bands, so no split-off energy is given."]}, "run_times": {"this_property": ["r²SCAN+SOC single point with band energies (22 atoms, 24 k-points, with a search for the band edges over many further k-points): 16 s on 16 vCPUs (Intel Xeon)."]}}